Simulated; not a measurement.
{"formula": "NaMg2AlF8", "space_group": "Cmmm", "property": "band gap", "method": {"name": "HSE06, without phonons or spin–orbit coupling, but for the values that name the coupling", "program": "dft"}, "values": {"band_gap_eV": 9.28, "gap_type": "direct", "valence_top_at": "Γ", "conduction_bottom_at": "Γ", "least_direct_gap_eV": 9.28, "band_gap_with_spin_orbit_eV": 9.28}, "structure": {"cell": {"a": 6.438, "b": 6.59, "c": 6.225}, "sites": [["Na", "2a", 0, 0, 0], ["Mg", "4l", 0, 0.5, 0.2484], ["Al", "2d", 0, 0, 0.5], ["F", "4i", 0, 0.3181, 0], ["F", "4j", 0, 0.2859, 0.5], ["F", "8o", 0.1958, 0, 0.2953]], "relaxed_in": "r²SCAN", "starting_structure": "a calculated one from the Alexandria database"}, "ground_state": {"method": "r²SCAN", "program": "dft", "energy_above_hull_meV_per_atom": 32, "band_gap_eV": 7.88, "magnetic_order": "none"}, "notes_on_the_results": {"notes": ["Spin–orbit coupling doesn't change the gap in r²SCAN on this structure, and so is taken not to change HSE06's."], "on_the_method": {"known_error": "In our tests on 19 halides to which it gave over 6 eV, HSE06 was 2 eV narrower than the measured gap on average."}}, "run_times": {"this_property": ["HSE06 single point with band energies (12 atoms, 45 k-points, bands at 5 k-points): 13 s on 16 vCPUs (Intel Xeon).", "r²SCAN+SOC single point with band energies (12 atoms, 72 k-points, with a search for the band edges over many further k-points): 8 s on 16 vCPUs (Intel Xeon).", "Together these used 5.6 vCPU-minutes.", "Of these, the runs added for a study of the band edges with spin–orbit coupling (methods run: r²SCAN+SOC) used 2.1 vCPU-minutes.", "A calculation may also rest on runs that weren't added for it."]}}